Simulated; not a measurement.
{"material": "amorphous Nb₀.₉Al₀.₁O₂.₄ on GaN", "family": "amorphous insulators on GaN and silicon carbide", "design": {"channel": "GaN", "host": "Nb", "guest": "Al", "share": 0.1, "nitrogen": 0}, "what": "one periodic stack of amorphous Nb₀.₉Al₀.₁O₂.₄ and GaN(0001), with two interfaces", "formula": "Al3Ga120Nb27H18N120O81", "method": "Quenched from the melt with the learned potential PET-MAD, and partly relaxed in r²SCAN with the channel's inner planes held. The barriers use this stack's line-up, HSE06 edges for the channel, and dielectric-dependent PBE0 edges for the vibrating glass. The channel is two mirrored halves, whose backs are capped with hydrogen and face each other across a gap.", "check_against_measurements": {"summary": "Barriers for holes were compared with 18 photoemission values from three groups, mostly of simple oxides on GaN. A change of insulator within one group's values was 0.63 eV off, against 1.03 eV for predicting no change, but among the metal oxides alone it was hardly better than predicting no change. Barriers for electrons failed the same check (1.6 eV off, no better than no change), and oxynitrides, the interface's own dipole and the other properties are unchecked.", "properties": {"barrier for holes": {"bar": "missed, with an error in a change of 0.63 eV, where 0.5 was allowed and predicting no change gives 1.03", "least_change_taken_as_resolved": "0.65 eV"}}, "failed": {"barrier for electrons": "an error in a change of 1.63 eV, against a bar of 0.50 and 1.60 for predicting no change"}}, "known_limit": "Against 12 measured cases on GaN and SiC, ten of this method's conduction edges were within about 0.8 eV, as often high as low. MgO's was about 3 eV too low, and that of an oxide of Al and Ti 1.5 eV too high. So a change in the barrier for electrons between insulators was no better than predicting none.", "caveats": ["By our own rule, a cell is partly crystallised if its cations' strongest Bragg peak is over half a perfect crystal's. Glassy ones have 0.15 to 0.4 of it, and some lie between.", "The hybrid's gaps of these glasses can miss those of real films by about 2 eV either way. Silica's is 9.9 eV against a measured 8.9 (Afanas'ev and Stesmans, 2000), and MgO's barriers on GaN are 2.3 eV for holes and 0.1 for electrons, against a measured 1.2 and 2.8 (Supardan and colleagues, 2019)."], "quench_ps": 13.8, "partly_crystallised": false, "strongest_bragg_peak_of_the_cations": 0.278, "barriers_ev": {"electrons": 0.813, "holes": 1.387}, "r2scan_gap_at_one_k_point_ev": 2.415, "largest_force_left_ev_angstrom": 0.085, "structure_from_learned_potential": {"lattice_angstrom": [[9.567, 5.524, 0.0], [-9.567, 5.524, 0.0], [0.0, 0.0, 49.82]], "sites_fractional": [["Ga", 0.0016, 0.4999, 0.564], ["Ga", 0.1605, 0.8313, 0.5661], ["Ga", 0.0043, 0.0046, 0.5621], ["Ga", 0.1689, 0.3366, 0.5618], ["Ga", 0.3397, 0.6692, 0.5621], ["Ga", 0.3353, 0.1682, 0.5621], ["Ga", 0.5032, 0.5024, 0.5639], ["Ga", 0.6709, 0.8369, 0.5612], ["Ga", 0.4993, 0.9998, 0.563], ["Ga", 0.6691, 0.3349, 0.5632], ["Ga", 0.8325, 0.6684, 0.5618], ["Ga", 0.837, 0.1684, 0.564], ["N", 0.1696, 0.6693, 0.552], ["N", 0.3298, 0.9967, 0.5517], ["N", 0.1698, 0.1701, 0.5493], ["N", 0.3368, 0.5009, 0.5502], ["N", 0.5037, 0.8377, 0.5491], ["N", 0.5022, 0.3345, 0.5503], ["N", 0.6662, 0.6684, 0.5496], ["N", 0.8377, 0.0039, 0.5497], ["N", 0.668, 0.167, 0.5514], ["N", 0.8362, 0.5016, 0.5504], ["N", 0.0004, 0.8356, 0.5503], ["N", 0.0013, 0.3343, 0.55], ["Ga", 0.1668, 0.6673, 0.5119], ["Ga", 0.3322, 0.9987, 0.5117], ["Ga", 0.1669, 0.1671, 0.5106], ["Ga", 0.3342, 0.5, 0.511], ["Ga", 0.5006, 0.8342, 0.5105], ["Ga", 0.5005, 0.3338, 0.5112], ["Ga", 0.6663, 0.6666, 0.5107], ["Ga", 0.8342, 0.001, 0.5109], ["Ga", 0.6671, 0.1666, 0.5116], ["Ga", 0.8339, 0.4999, 0.5112], ["Ga", 0.0005, 0.8338, 0.5112], ["Ga", 0.9999, 0.3333, 0.5111], ["N", 0.0, 0.5, 0.4982], ["N", 0.1667, 0.8333, 0.4982], ["N", 0.0, 0.0, 0.4982], ["N", 0.1667, 0.3333, 0.4982], ["N", 0.3333, 0.6667, 0.4982], ["N", 0.3333, 0.1667, 0.4982], ["N", 0.5, 0.5, 0.4982], ["N", 0.6667, 0.8333, 0.4982], ["N", 0.5, 0.0, 0.4982], ["N", 0.6667, 0.3333, 0.4982], ["N", 0.8333, 0.6667, 0.4982], ["N", 0.8333, 0.1667, 0.4982], ["Ga", 0.0, 0.5, 0.4589], ["Ga", 0.1667, 0.8333, 0.4589], ["Ga", 0.0, 0.0, 0.4589], ["Ga", 0.1667, 0.3333, 0.4589], ["Ga", 0.3333, 0.6667, 0.4589], ["Ga", 0.3333, 0.1667, 0.4589], ["Ga", 0.5, 0.5, 0.4589], ["Ga", 0.6667, 0.8333, 0.4589], ["Ga", 0.5, 0.0, 0.4589], ["Ga", 0.6667, 0.3333, 0.4589], ["Ga", 0.8333, 0.6667, 0.4589], ["Ga", 0.8333, 0.1667, 0.4589], ["N", 0.1667, 0.6667, 0.4461], ["N", 0.3333, 1.0, 0.4461], ["N", 0.1667, 0.1667, 0.4461], ["N", 0.3333, 0.5, 0.4461], ["N", 0.5, 0.8333, 0.4461], ["N", 0.5, 0.3333, 0.4461], ["N", 0.6667, 0.6667, 0.4461], ["N", 0.8333, 1.0, 0.4461], ["N", 0.6667, 0.1667, 0.4461], ["N", 0.8333, 0.5, 0.4461], ["N", 0.0, 0.8333, 0.4461], ["N", 1.0, 0.3333, 0.4461], ["Ga", 0.1667, 0.6667, 0.4068], ["Ga", 0.3333, 1.0, 0.4068], ["Ga", 0.1667, 0.1667, 0.4068], ["Ga", 0.3333, 0.5, 0.4068], ["Ga", 0.5, 0.8333, 0.4068], ["Ga", 0.5, 0.3333, 0.4068], ["Ga", 0.6667, 0.6667, 0.4068], ["Ga", 0.8333, 1.0, 0.4068], ["Ga", 0.6667, 0.1667, 0.4068], ["Ga", 0.8333, 0.5, 0.4068], ["Ga", 0.0, 0.8333, 0.4068], ["Ga", 1.0, 0.3333, 0.4068], ["N", 0.0, 0.5, 0.3939], ["N", 0.1667, 0.8333, 0.3939], ["N", 0.0, 0.0, 0.3939], ["N", 0.1667, 0.3333, 0.3939], ["N", 0.3333, 0.6667, 0.3939], ["N", 0.3333, 0.1667, 0.3939], ["N", 0.5, 0.5, 0.3939], ["N", 0.6667, 0.8333, 0.3939], ["N", 0.5, 0.0, 0.3939], ["N", 0.6667, 0.3333, 0.3939], ["N", 0.8333, 0.6667, 0.3939], ["N", 0.8333, 0.1667, 0.3939], ["Ga", 0.0, 0.5, 0.3547], ["Ga", 0.1667, 0.8333, 0.3547], ["Ga", 0.0, 0.0, 0.3547], ["Ga", 0.1667, 0.3333, 0.3547], ["Ga", 0.3333, 0.6667, 0.3547], ["Ga", 0.3333, 0.1667, 0.3547], ["Ga", 0.5, 0.5, 0.3547], ["Ga", 0.6667, 0.8333, 0.3547], ["Ga", 0.5, 0.0, 0.3547], ["Ga", 0.6667, 0.3333, 0.3547], ["Ga", 0.8333, 0.6667, 0.3547], ["Ga", 0.8333, 0.1667, 0.3547], ["N", 0.1667, 0.6667, 0.3418], ["N", 0.3333, 1.0, 0.3418], ["N", 0.1667, 0.1667, 0.3418], ["N", 0.3333, 0.5, 0.3418], ["N", 0.5, 0.8333, 0.3418], ["N", 0.5, 0.3333, 0.3418], ["N", 0.6667, 0.6667, 0.3418], ["N", 0.8333, 1.0, 0.3418], ["N", 0.6667, 0.1667, 0.3418], ["N", 0.8333, 0.5, 0.3418], ["N", 0.0, 0.8333, 0.3418], ["N", 1.0, 0.3333, 0.3418], ["H", 0.3333, 1.0, 0.3213], ["H", 0.1667, 0.1667, 0.3213], ["H", 0.3333, 0.5, 0.3213], ["H", 0.5, 0.8333, 0.3213], ["H", 0.6667, 0.6667, 0.3213], ["H", 0.6667, 0.1667, 0.3213], ["H", 0.8333, 0.5, 0.3213], ["H", 0.0, 0.8333, 0.3213], ["H", 1.0, 0.3333, 0.3213], ["Ga", 0.999, 0.5044, 0.9983], ["Ga", 0.1704, 0.8569, 0.0001], ["Ga", 0.0004, 0.0077, 0.0004], ["Ga", 0.1703, 0.3296, 0.0016], ["Ga", 0.3253, 0.6596, 0.9971], ["Ga", 0.3201, 0.156, 0.0004], ["Ga", 0.4948, 0.5013, 0.0008], ["Ga", 0.6715, 0.8345, 0.9978], ["Ga", 0.5032, 0.002, 0.0007], ["Ga", 0.6636, 0.331, 0.0018], ["Ga", 0.8287, 0.6618, 0.9988], ["Ga", 0.8307, 0.1646, 0.0006], ["N", 0.166, 0.6776, 0.0102], ["N", 0.3404, 0.0025, 0.0149], ["N", 0.1639, 0.1652, 0.0158], ["N", 0.3299, 0.5024, 0.014], ["N", 0.4983, 0.8282, 0.0096], ["N", 0.4916, 0.3293, 0.0113], ["N", 0.6663, 0.6665, 0.0126], ["N", 0.8295, 0.998, 0.0137], ["N", 0.6669, 0.1671, 0.0142], ["N", 0.8323, 0.4996, 0.013], ["N", 0.993, 0.833, 0.0113], ["N", 0.002, 0.3364, 0.0109], ["Ga", 0.1673, 0.6685, 0.0508], ["Ga", 0.3343, 0.0003, 0.053], ["Ga", 0.1664, 0.1664, 0.0534], ["Ga", 0.333, 0.5008, 0.0524], ["Ga", 0.4999, 0.8318, 0.0507], ["Ga", 0.4981, 0.3324, 0.0516], ["Ga", 0.6673, 0.6675, 0.0517], ["Ga", 0.8326, 0.9992, 0.0522], ["Ga", 0.6667, 0.1664, 0.0527], ["Ga", 0.8339, 0.5006, 0.052], ["Ga", 0.9987, 0.8331, 0.0515], ["Ga", 0.0003, 0.3338, 0.0513], ["N", 0.0, 0.5, 0.065], ["N", 0.1667, 0.8333, 0.065], ["N", 0.0, 0.0, 0.065], ["N", 0.1667, 0.3333, 0.065], ["N", 0.3333, 0.6667, 0.065], ["N", 0.3333, 0.1667, 0.065], ["N", 0.5, 0.5, 0.065], ["N", 0.6667, 0.8333, 0.065], ["N", 0.5, 0.0, 0.065], ["N", 0.6667, 0.3333, 0.065], ["N", 0.8333, 0.6667, 0.065], ["N", 0.8333, 0.1667, 0.065], ["Ga", 0.0, 0.5, 0.1043], ["Ga", 0.1667, 0.8333, 0.1043], ["Ga", 0.0, 0.0, 0.1043], ["Ga", 0.1667, 0.3333, 0.1043], ["Ga", 0.3333, 0.6667, 0.1043], ["Ga", 0.3333, 0.1667, 0.1043], ["Ga", 0.5, 0.5, 0.1043], ["Ga", 0.6667, 0.8333, 0.1043], ["Ga", 0.5, 0.0, 0.1043], ["Ga", 0.6667, 0.3333, 0.1043], ["Ga", 0.8333, 0.6667, 0.1043], ["Ga", 0.8333, 0.1667, 0.1043], ["N", 0.1667, 0.6667, 0.1171], ["N", 0.3333, 1.0, 0.1171], ["N", 0.1667, 0.1667, 0.1171], ["N", 0.3333, 0.5, 0.1171], ["N", 0.5, 0.8333, 0.1171], ["N", 0.5, 0.3333, 0.1171], ["N", 0.6667, 0.6667, 0.1171], ["N", 0.8333, 1.0, 0.1171], ["N", 0.6667, 0.1667, 0.1171], ["N", 0.8333, 0.5, 0.1171], ["N", 0.0, 0.8333, 0.1171], ["N", 1.0, 0.3333, 0.1171], ["Ga", 0.1667, 0.6667, 0.1564], ["Ga", 0.3333, 1.0, 0.1564], ["Ga", 0.1667, 0.1667, 0.1564], ["Ga", 0.3333, 0.5, 0.1564], ["Ga", 0.5, 0.8333, 0.1564], ["Ga", 0.5, 0.3333, 0.1564], ["Ga", 0.6667, 0.6667, 0.1564], ["Ga", 0.8333, 1.0, 0.1564], ["Ga", 0.6667, 0.1667, 0.1564], ["Ga", 0.8333, 0.5, 0.1564], ["Ga", 0.0, 0.8333, 0.1564], ["Ga", 1.0, 0.3333, 0.1564], ["N", 0.0, 0.5, 0.1692], ["N", 0.1667, 0.8333, 0.1692], ["N", 0.0, 0.0, 0.1692], ["N", 0.1667, 0.3333, 0.1692], ["N", 0.3333, 0.6667, 0.1692], ["N", 0.3333, 0.1667, 0.1692], ["N", 0.5, 0.5, 0.1692], ["N", 0.6667, 0.8333, 0.1692], ["N", 0.5, 0.0, 0.1692], ["N", 0.6667, 0.3333, 0.1692], ["N", 0.8333, 0.6667, 0.1692], ["N", 0.8333, 0.1667, 0.1692], ["Ga", 0.0, 0.5, 0.2085], ["Ga", 0.1667, 0.8333, 0.2085], ["Ga", 0.0, 0.0, 0.2085], ["Ga", 0.1667, 0.3333, 0.2085], ["Ga", 0.3333, 0.6667, 0.2085], ["Ga", 0.3333, 0.1667, 0.2085], ["Ga", 0.5, 0.5, 0.2085], ["Ga", 0.6667, 0.8333, 0.2085], ["Ga", 0.5, 0.0, 0.2085], ["Ga", 0.6667, 0.3333, 0.2085], ["Ga", 0.8333, 0.6667, 0.2085], ["Ga", 0.8333, 0.1667, 0.2085], ["N", 0.1667, 0.6667, 0.2214], ["N", 0.3333, 1.0, 0.2214], ["N", 0.1667, 0.1667, 0.2214], ["N", 0.3333, 0.5, 0.2214], ["N", 0.5, 0.8333, 0.2214], ["N", 0.5, 0.3333, 0.2214], ["N", 0.6667, 0.6667, 0.2214], ["N", 0.8333, 1.0, 0.2214], ["N", 0.6667, 0.1667, 0.2214], ["N", 0.8333, 0.5, 0.2214], ["N", 0.0, 0.8333, 0.2214], ["N", 1.0, 0.3333, 0.2214], ["H", 0.3333, 1.0, 0.2418], ["H", 0.1667, 0.1667, 0.2418], ["H", 0.3333, 0.5, 0.2418], ["H", 0.5, 0.8333, 0.2418], ["H", 0.6667, 0.6667, 0.2418], ["H", 0.6667, 0.1667, 0.2418], ["H", 0.8333, 0.5, 0.2418], ["H", 0.0, 0.8333, 0.2418], ["H", 1.0, 0.3333, 0.2418], ["O", 0.4817, 0.5386, 0.9178], ["O", 0.4946, 0.5483, 0.965], ["O", 0.2736, 0.0233, 0.8628], ["Al", 0.4, 0.9047, 0.7116], ["Nb", 0.844, 0.0143, 0.6253], ["Nb", 0.5343, 0.2539, 0.7259], ["O", 0.926, 0.6571, 0.7178], ["O", 0.8881, 0.3599, 0.8716], ["Nb", 0.3354, 0.6438, 0.8676], ["Nb", 0.2283, 0.8808, 0.8955], ["Nb", 0.5144, 0.8432, 0.6178], ["O", 0.4932, 0.466, 0.7943], ["O", 0.3697, 0.6648, 0.8293], ["O", 0.9641, 0.5304, 0.9128], ["O", 0.7006, 0.4142, 0.7163], ["O", 0.9999, 0.0777, 0.9666], ["O", 0.8023, 0.6307, 0.9611], ["O", 0.0002, 0.475, 0.6002], ["O", 0.7085, 0.4657, 0.8082], ["Nb", 0.3054, 0.609, 0.6739], ["Nb", 0.6764, 0.6237, 0.8086], ["O", 0.9801, 0.6179, 0.7714], ["O", 0.4246, 0.2685, 0.7], ["Nb", 0.5375, 0.8237, 0.8198], ["Nb", 0.9398, 0.5536, 0.8705], ["Nb", 0.1843, 0.1924, 0.6181], ["O", 0.0725, 0.7922, 0.6611], ["O", 0.2667, 0.5889, 0.9617], ["O", 0.481, 0.9415, 0.8081], ["O", 0.9426, 0.2375, 0.922], ["O", 0.4535, 0.0195, 0.9077], ["O", 0.5488, 0.0825, 0.8572], ["Nb", 0.3843, 0.0176, 0.837], ["Nb", 0.0775, 0.7234, 0.6951], ["Nb", 0.5295, 0.1556, 0.9377], ["O", 0.4016, 0.6882, 0.597], ["O", 0.5082, 0.351, 0.8771], ["O", 0.0004, 0.1731, 0.6407], ["Nb", 0.6617, 0.4777, 0.6209], ["O", 0.7123, 0.8373, 0.96], ["Al", 0.1314, 0.5885, 0.937], ["O", 0.4949, 0.0276, 0.9645], ["O", 0.986, 0.0214, 0.9212], ["O", 0.1041, 0.8093, 0.6023], ["O", 0.4033, 0.7598, 0.7015], ["O", 0.201, 0.0192, 0.9737], ["O", 0.0738, 0.2463, 0.8698], ["O", 0.4078, 0.5286, 0.8705], ["O", 0.2292, 0.8709, 0.7121], ["O", 0.1865, 0.4836, 0.9182], ["O", 0.9856, 0.5174, 0.9612], ["Nb", 0.9587, 0.7576, 0.6278], ["O", 0.6348, 0.771, 0.7962], ["O", 0.8836, 0.7566, 0.8087], ["O", 0.9919, 0.5872, 0.8325], ["O", 0.8587, 0.168, 0.601], ["O", 0.1913, 0.991, 0.9178], ["O", 0.6688, 0.3429, 0.6004], ["O", 0.2433, 0.311, 0.9686], ["Nb", 0.3183, 0.453, 0.9401], ["O", 0.7073, 0.283, 0.919], ["O", 0.5177, 0.0744, 0.7197], ["O", 0.7792, 0.555, 0.8713], ["O", 0.8167, 0.6617, 0.5986], ["O", 0.3451, 0.8399, 0.864], ["Nb", 0.5835, 0.5256, 0.882], ["O", 0.0194, 0.0308, 0.5996], ["O", 0.4041, 0.2098, 0.9424], ["O", 0.3134, 0.1692, 0.5989], ["Nb", 0.54, 0.3283, 0.79], ["O", 0.8355, 0.5828, 0.6427], ["O", 0.3802, 0.4959, 0.6804], ["O", 0.1982, 0.8649, 0.8127], ["O", 0.6738, 0.3268, 0.9651], ["O", 0.7189, 0.7456, 0.9075], ["Nb", 0.9975, 0.3587, 0.6282], ["O", 0.7246, 0.6164, 0.7609], ["O", 0.2648, 0.2344, 0.6516], ["O", 0.6268, 0.8929, 0.8526], ["O", 0.6867, 0.5093, 0.9195], ["O", 0.6875, 0.8694, 0.5984], ["O", 0.1689, 0.4863, 0.6484], ["O", 0.8682, 0.3416, 0.6493], ["O", 0.1336, 0.5941, 0.6919], ["Nb", 0.1596, 0.1108, 0.9411], ["O", 0.7867, 0.1225, 0.9652], ["O", 0.7012, 0.0075, 0.9093], ["O", 0.1786, 0.3371, 0.5999], ["O", 0.4315, 0.2462, 0.7567], ["Nb", 0.8108, 0.5329, 0.7482], ["O", 0.2164, 0.7568, 0.9222], ["O", 0.6805, 0.9641, 0.6432], ["Nb", 0.8016, 0.4551, 0.937], ["Nb", 0.0254, 0.7141, 0.8056], ["O", 0.2323, 0.2794, 0.9206], ["O", 0.6869, 0.3419, 0.7631], ["Nb", 0.0336, 0.345, 0.89], ["O", 0.5513, 0.4077, 0.6509], ["O", 0.8852, 0.8721, 0.6386], ["O", 0.1437, 0.5435, 0.8714], ["O", 0.4429, 0.1795, 0.8139], ["O", 0.4862, 0.9728, 0.6006], ["O", 0.4036, 0.7533, 0.6488], ["O", 0.6309, 0.623, 0.8432], ["Al", 0.4056, 0.3531, 0.6717], ["Nb", 0.667, 0.6672, 0.9395], ["O", 0.5365, 0.5068, 0.6002], ["Nb", 0.5569, 0.9518, 0.8843], ["Nb", 0.848, 0.0581, 0.9365], ["O", 0.0629, 0.753, 0.8789], ["O", 0.4585, 0.7634, 0.8962]]}, "structure_after_r2scan": {"lattice_angstrom": [[9.567, 5.524, 0.0], [-9.567, 5.524, 0.0], [0.0, 0.0, 49.82]], "sites_fractional": [["Ga", 0.0021, 0.4995, 0.5643], ["Ga", 0.1608, 0.8307, 0.5661], ["Ga", 0.0046, 0.0045, 0.5624], ["Ga", 0.1696, 0.3364, 0.5621], ["Ga", 0.3405, 0.6692, 0.5623], ["Ga", 0.3352, 0.1682, 0.5623], ["Ga", 0.5042, 0.5026, 0.5639], ["Ga", 0.671, 0.8368, 0.5614], ["Ga", 0.4995, 0.9998, 0.5631], ["Ga", 0.6692, 0.3347, 0.5632], ["Ga", 0.8331, 0.6685, 0.562], ["Ga", 0.8378, 0.1685, 0.5641], ["N", 0.1701, 0.669, 0.552], ["N", 0.3301, 0.9968, 0.5517], ["N", 0.1698, 0.1701, 0.5494], ["N", 0.3374, 0.5009, 0.5503], ["N", 0.5045, 0.8381, 0.5491], ["N", 0.5025, 0.3342, 0.5503], ["N", 0.6671, 0.6689, 0.5496], ["N", 0.8382, 0.0039, 0.5499], ["N", 0.6687, 0.167, 0.5514], ["N", 0.8367, 0.5017, 0.5505], ["N", 0.001, 0.8357, 0.5503], ["N", 0.0022, 0.3343, 0.5501], ["Ga", 0.1668, 0.6673, 0.512], ["Ga", 0.3322, 0.9988, 0.5118], ["Ga", 0.1669, 0.1672, 0.5107], ["Ga", 0.3342, 0.5, 0.5111], ["Ga", 0.5007, 0.8342, 0.5106], ["Ga", 0.5005, 0.3338, 0.5112], ["Ga", 0.6664, 0.6668, 0.5108], ["Ga", 0.8343, 0.001, 0.511], ["Ga", 0.6672, 0.1667, 0.5116], ["Ga", 0.834, 0.5001, 0.5113], ["Ga", 0.0005, 0.8339, 0.5112], ["Ga", 0.0001, 0.3334, 0.5112], ["N", 0.0, 0.5, 0.4982], ["N", 0.1667, 0.8333, 0.4982], ["N", 0.0, 0.0, 0.4982], ["N", 0.1667, 0.3333, 0.4982], ["N", 0.3333, 0.6667, 0.4982], ["N", 0.3333, 0.1667, 0.4982], ["N", 0.5, 0.5, 0.4982], ["N", 0.6667, 0.8333, 0.4982], ["N", 0.5, 0.0, 0.4982], ["N", 0.6667, 0.3333, 0.4982], ["N", 0.8333, 0.6667, 0.4982], ["N", 0.8333, 0.1667, 0.4982], ["Ga", 0.0, 0.5, 0.4589], ["Ga", 0.1667, 0.8333, 0.4589], ["Ga", 0.0, 0.0, 0.4589], ["Ga", 0.1667, 0.3333, 0.4589], ["Ga", 0.3333, 0.6667, 0.4589], ["Ga", 0.3333, 0.1667, 0.4589], ["Ga", 0.5, 0.5, 0.4589], ["Ga", 0.6667, 0.8333, 0.4589], ["Ga", 0.5, 0.0, 0.4589], ["Ga", 0.6667, 0.3333, 0.4589], ["Ga", 0.8333, 0.6667, 0.4589], ["Ga", 0.8333, 0.1667, 0.4589], ["N", 0.1667, 0.6667, 0.4461], ["N", 0.3333, 1.0, 0.4461], ["N", 0.1667, 0.1667, 0.4461], ["N", 0.3333, 0.5, 0.4461], ["N", 0.5, 0.8333, 0.4461], ["N", 0.5, 0.3333, 0.4461], ["N", 0.6667, 0.6667, 0.4461], ["N", 0.8333, 1.0, 0.4461], ["N", 0.6667, 0.1667, 0.4461], ["N", 0.8333, 0.5, 0.4461], ["N", 0.0, 0.8333, 0.4461], ["N", 1.0, 0.3333, 0.4461], ["Ga", 0.1667, 0.6667, 0.4068], ["Ga", 0.3333, 1.0, 0.4068], ["Ga", 0.1667, 0.1667, 0.4068], ["Ga", 0.3333, 0.5, 0.4068], ["Ga", 0.5, 0.8333, 0.4068], ["Ga", 0.5, 0.3333, 0.4068], ["Ga", 0.6667, 0.6667, 0.4068], ["Ga", 0.8333, 1.0, 0.4068], ["Ga", 0.6667, 0.1667, 0.4068], ["Ga", 0.8333, 0.5, 0.4068], ["Ga", 0.0, 0.8333, 0.4068], ["Ga", 1.0, 0.3333, 0.4068], ["N", 0.0, 0.5, 0.3939], ["N", 0.1667, 0.8333, 0.3939], ["N", 0.0, 0.0, 0.3939], ["N", 0.1667, 0.3333, 0.3939], ["N", 0.3333, 0.6667, 0.3939], ["N", 0.3333, 0.1667, 0.3939], ["N", 0.5, 0.5, 0.3939], ["N", 0.6667, 0.8333, 0.3939], ["N", 0.5, 0.0, 0.3939], ["N", 0.6667, 0.3333, 0.3939], ["N", 0.8333, 0.6667, 0.3939], ["N", 0.8333, 0.1667, 0.3939], ["Ga", 0.0, 0.5, 0.3547], ["Ga", 0.1667, 0.8333, 0.3547], ["Ga", 0.0, 0.0, 0.3547], ["Ga", 0.1667, 0.3333, 0.3547], ["Ga", 0.3333, 0.6667, 0.3547], ["Ga", 0.3333, 0.1667, 0.3547], ["Ga", 0.5, 0.5, 0.3547], ["Ga", 0.6667, 0.8333, 0.3547], ["Ga", 0.5, 0.0, 0.3547], ["Ga", 0.6667, 0.3333, 0.3547], ["Ga", 0.8333, 0.6667, 0.3547], ["Ga", 0.8333, 0.1667, 0.3547], ["N", 0.1667, 0.6667, 0.3418], ["N", 0.3333, 1.0, 0.3418], ["N", 0.1667, 0.1667, 0.3418], ["N", 0.3333, 0.5, 0.3418], ["N", 0.5, 0.8333, 0.3418], ["N", 0.5, 0.3333, 0.3418], ["N", 0.6667, 0.6667, 0.3418], ["N", 0.8333, 1.0, 0.3418], ["N", 0.6667, 0.1667, 0.3418], ["N", 0.8333, 0.5, 0.3418], ["N", 0.0, 0.8333, 0.3418], ["N", 1.0, 0.3333, 0.3418], ["H", 0.3333, 1.0, 0.3213], ["H", 0.1667, 0.1667, 0.3213], ["H", 0.3333, 0.5, 0.3213], ["H", 0.5, 0.8333, 0.3213], ["H", 0.6667, 0.6667, 0.3213], ["H", 0.6667, 0.1667, 0.3213], ["H", 0.8333, 0.5, 0.3213], ["H", 0.0, 0.8333, 0.3213], ["H", 1.0, 0.3333, 0.3213], ["Ga", 0.9981, 0.5011, 0.9988], ["Ga", 0.1701, 0.8544, 0.9999], ["Ga", 0.9988, 0.0055, 0.0004], ["Ga", 0.1706, 0.3276, 0.0019], ["Ga", 0.3248, 0.657, 0.9972], ["Ga", 0.3195, 0.1546, 0.0001], ["Ga", 0.4942, 0.5006, 0.0012], ["Ga", 0.671, 0.8315, 0.998], ["Ga", 0.5019, 0.9993, 0.0007], ["Ga", 0.6628, 0.3286, 0.0016], ["Ga", 0.8282, 0.6592, 0.999], ["Ga", 0.8296, 0.1614, 0.0002], ["N", 0.1653, 0.6752, 0.0101], ["N", 0.3395, 0.0012, 0.0148], ["N", 0.1632, 0.1621, 0.0157], ["N", 0.3292, 0.5005, 0.0143], ["N", 0.4979, 0.826, 0.0098], ["N", 0.4918, 0.3284, 0.0112], ["N", 0.6665, 0.6646, 0.0129], ["N", 0.8289, 0.996, 0.0137], ["N", 0.6664, 0.1649, 0.014], ["N", 0.8316, 0.4969, 0.0131], ["N", 0.993, 0.8313, 0.0113], ["N", 0.0012, 0.3332, 0.0109], ["Ga", 0.1672, 0.6685, 0.0508], ["Ga", 0.3343, 0.0003, 0.053], ["Ga", 0.1663, 0.166, 0.0534], ["Ga", 0.3329, 0.5006, 0.0526], ["Ga", 0.4999, 0.8315, 0.0507], ["Ga", 0.4981, 0.3322, 0.0515], ["Ga", 0.6674, 0.6673, 0.0518], ["Ga", 0.8325, 0.9991, 0.0522], ["Ga", 0.6667, 0.1661, 0.0525], ["Ga", 0.8335, 0.5002, 0.052], ["Ga", 0.9986, 0.833, 0.0515], ["Ga", 1.0, 0.3331, 0.0514], ["N", 0.0, 0.5, 0.065], ["N", 0.1667, 0.8333, 0.065], ["N", 0.0, 0.0, 0.065], ["N", 0.1667, 0.3333, 0.065], ["N", 0.3333, 0.6667, 0.065], ["N", 0.3333, 0.1667, 0.065], ["N", 0.5, 0.5, 0.065], ["N", 0.6667, 0.8333, 0.065], ["N", 0.5, 0.0, 0.065], ["N", 0.6667, 0.3333, 0.065], ["N", 0.8333, 0.6667, 0.065], ["N", 0.8333, 0.1667, 0.065], ["Ga", 0.0, 0.5, 0.1043], ["Ga", 0.1667, 0.8333, 0.1043], ["Ga", 0.0, 0.0, 0.1043], ["Ga", 0.1667, 0.3333, 0.1043], ["Ga", 0.3333, 0.6667, 0.1043], ["Ga", 0.3333, 0.1667, 0.1043], ["Ga", 0.5, 0.5, 0.1043], ["Ga", 0.6667, 0.8333, 0.1043], ["Ga", 0.5, 0.0, 0.1043], ["Ga", 0.6667, 0.3333, 0.1043], ["Ga", 0.8333, 0.6667, 0.1043], ["Ga", 0.8333, 0.1667, 0.1043], ["N", 0.1667, 0.6667, 0.1171], ["N", 0.3333, 1.0, 0.1171], ["N", 0.1667, 0.1667, 0.1171], ["N", 0.3333, 0.5, 0.1171], ["N", 0.5, 0.8333, 0.1171], ["N", 0.5, 0.3333, 0.1171], ["N", 0.6667, 0.6667, 0.1171], ["N", 0.8333, 1.0, 0.1171], ["N", 0.6667, 0.1667, 0.1171], ["N", 0.8333, 0.5, 0.1171], ["N", 0.0, 0.8333, 0.1171], ["N", 1.0, 0.3333, 0.1171], ["Ga", 0.1667, 0.6667, 0.1564], ["Ga", 0.3333, 1.0, 0.1564], ["Ga", 0.1667, 0.1667, 0.1564], ["Ga", 0.3333, 0.5, 0.1564], ["Ga", 0.5, 0.8333, 0.1564], ["Ga", 0.5, 0.3333, 0.1564], ["Ga", 0.6667, 0.6667, 0.1564], ["Ga", 0.8333, 1.0, 0.1564], ["Ga", 0.6667, 0.1667, 0.1564], ["Ga", 0.8333, 0.5, 0.1564], ["Ga", 0.0, 0.8333, 0.1564], ["Ga", 1.0, 0.3333, 0.1564], ["N", 0.0, 0.5, 0.1692], ["N", 0.1667, 0.8333, 0.1692], ["N", 0.0, 0.0, 0.1692], ["N", 0.1667, 0.3333, 0.1692], ["N", 0.3333, 0.6667, 0.1692], ["N", 0.3333, 0.1667, 0.1692], ["N", 0.5, 0.5, 0.1692], ["N", 0.6667, 0.8333, 0.1692], ["N", 0.5, 0.0, 0.1692], ["N", 0.6667, 0.3333, 0.1692], ["N", 0.8333, 0.6667, 0.1692], ["N", 0.8333, 0.1667, 0.1692], ["Ga", 0.0, 0.5, 0.2085], ["Ga", 0.1667, 0.8333, 0.2085], ["Ga", 0.0, 0.0, 0.2085], ["Ga", 0.1667, 0.3333, 0.2085], ["Ga", 0.3333, 0.6667, 0.2085], ["Ga", 0.3333, 0.1667, 0.2085], ["Ga", 0.5, 0.5, 0.2085], ["Ga", 0.6667, 0.8333, 0.2085], ["Ga", 0.5, 0.0, 0.2085], ["Ga", 0.6667, 0.3333, 0.2085], ["Ga", 0.8333, 0.6667, 0.2085], ["Ga", 0.8333, 0.1667, 0.2085], ["N", 0.1667, 0.6667, 0.2214], ["N", 0.3333, 1.0, 0.2214], ["N", 0.1667, 0.1667, 0.2214], ["N", 0.3333, 0.5, 0.2214], ["N", 0.5, 0.8333, 0.2214], ["N", 0.5, 0.3333, 0.2214], ["N", 0.6667, 0.6667, 0.2214], ["N", 0.8333, 1.0, 0.2214], ["N", 0.6667, 0.1667, 0.2214], ["N", 0.8333, 0.5, 0.2214], ["N", 0.0, 0.8333, 0.2214], ["N", 1.0, 0.3333, 0.2214], ["H", 0.3333, 1.0, 0.2418], ["H", 0.1667, 0.1667, 0.2418], ["H", 0.3333, 0.5, 0.2418], ["H", 0.5, 0.8333, 0.2418], ["H", 0.6667, 0.6667, 0.2418], ["H", 0.6667, 0.1667, 0.2418], ["H", 0.8333, 0.5, 0.2418], ["H", 0.0, 0.8333, 0.2418], ["H", 1.0, 0.3333, 0.2418], ["O", 0.4791, 0.5152, 0.9186], ["O", 0.4931, 0.5545, 0.9658], ["O", 0.2725, 0.0088, 0.8624], ["Al", 0.4141, 0.9082, 0.7101], ["Nb", 0.8449, 0.0133, 0.6253], ["Nb", 0.5508, 0.2547, 0.7252], ["O", 0.9421, 0.6637, 0.72], ["O", 0.895, 0.3381, 0.8721], ["Nb", 0.3397, 0.6323, 0.867], ["Nb", 0.2234, 0.8634, 0.8954], ["Nb", 0.5152, 0.8445, 0.6178], ["O", 0.4978, 0.4484, 0.7945], ["O", 0.3593, 0.6464, 0.828], ["O", 0.9633, 0.515, 0.9131], ["O", 0.7186, 0.4167, 0.7158], ["O", 0.002, 0.0756, 0.9663], ["O", 0.8004, 0.6219, 0.9617], ["O", 0.0018, 0.4752, 0.6004], ["O", 0.7118, 0.4429, 0.8078], ["Nb", 0.309, 0.6088, 0.6739], ["Nb", 0.6824, 0.6033, 0.8091], ["O", 0.9894, 0.6015, 0.7726], ["O", 0.4405, 0.2758, 0.7001], ["Nb", 0.5331, 0.7993, 0.8192], ["Nb", 0.9414, 0.5294, 0.8708], ["Nb", 0.1852, 0.1923, 0.6186], ["O", 0.0724, 0.792, 0.6615], ["O", 0.264, 0.5816, 0.9621], ["O", 0.4886, 0.9271, 0.8084], ["O", 0.9408, 0.2186, 0.9218], ["O", 0.4452, 0.0039, 0.9078], ["O", 0.5458, 0.0583, 0.8572], ["Nb", 0.3793, 0.9975, 0.8365], ["Nb", 0.0868, 0.73, 0.6956], ["Nb", 0.5268, 0.1438, 0.937], ["O", 0.4022, 0.6894, 0.5971], ["O", 0.501, 0.33, 0.8791], ["O", 0.0028, 0.1718, 0.6407], ["Nb", 0.6646, 0.4784, 0.6205], ["O", 0.7147, 0.8314, 0.9608], ["Al", 0.1269, 0.5758, 0.9374], ["O", 0.4897, 0.0187, 0.9645], ["O", 0.9761, 0.9987, 0.922], ["O", 0.1057, 0.8088, 0.6022], ["O", 0.4124, 0.7599, 0.7008], ["O", 0.2025, 0.0149, 0.973], ["O", 0.0819, 0.2268, 0.8703], ["O", 0.4172, 0.5224, 0.871], ["O", 0.245, 0.8789, 0.7108], ["O", 0.1829, 0.47, 0.9195], ["O", 0.982, 0.5061, 0.9616], ["Nb", 0.9613, 0.7574, 0.6279], ["O", 0.6381, 0.7479, 0.7971], ["O", 0.8903, 0.7337, 0.8106], ["O", 0.997, 0.5627, 0.8327], ["O", 0.861, 0.1678, 0.6009], ["O", 0.1856, 0.979, 0.9165], ["O", 0.671, 0.3426, 0.6003], ["O", 0.2532, 0.3105, 0.9699], ["Nb", 0.3172, 0.4455, 0.9411], ["O", 0.7046, 0.2761, 0.9186], ["O", 0.5343, 0.0776, 0.7177], ["O", 0.7772, 0.5238, 0.8715], ["O", 0.818, 0.6637, 0.5987], ["O", 0.3373, 0.8226, 0.865], ["Nb", 0.5849, 0.505, 0.8826], ["O", 0.02, 0.0309, 0.5997], ["O", 0.4023, 0.199, 0.9408], ["O", 0.3136, 0.1704, 0.599], ["Nb", 0.542, 0.3096, 0.7895], ["O", 0.8386, 0.5819, 0.6424], ["O", 0.3831, 0.4952, 0.6803], ["O", 0.2063, 0.8464, 0.8138], ["O", 0.6703, 0.3187, 0.9649], ["O", 0.709, 0.743, 0.909], ["Nb", 0.0003, 0.3586, 0.6283], ["O", 0.7361, 0.6051, 0.7627], ["O", 0.2685, 0.2345, 0.6519], ["O", 0.6003, 0.8488, 0.854], ["O", 0.6957, 0.5106, 0.919], ["O", 0.6879, 0.8687, 0.5985], ["O", 0.169, 0.4846, 0.6488], ["O", 0.868, 0.3366, 0.649], ["O", 0.1404, 0.5993, 0.6922], ["Nb", 0.156, 0.0967, 0.9403], ["O", 0.784, 0.1135, 0.9651], ["O", 0.6938, 0.9956, 0.91], ["O", 0.1802, 0.3365, 0.6001], ["O", 0.4397, 0.2353, 0.7559], ["Nb", 0.8235, 0.5261, 0.7485], ["O", 0.2074, 0.7459, 0.9236], ["O", 0.6813, 0.9645, 0.6432], ["Nb", 0.8013, 0.4452, 0.9374], ["Nb", 0.0326, 0.6933, 0.8067], ["O", 0.2209, 0.2668, 0.9213], ["O", 0.692, 0.3316, 0.7618], ["Nb", 0.0414, 0.3248, 0.8907], ["O", 0.5547, 0.4097, 0.6506], ["O", 0.8854, 0.8712, 0.6386], ["O", 0.1495, 0.526, 0.8724], ["O", 0.4433, 0.1601, 0.8135], ["O", 0.4879, 0.9745, 0.6006], ["O", 0.4023, 0.7535, 0.6485], ["O", 0.6349, 0.5965, 0.8438], ["Al", 0.4108, 0.354, 0.6718], ["Nb", 0.6635, 0.6565, 0.94], ["O", 0.5388, 0.5072, 0.5999], ["Nb", 0.549, 0.9339, 0.8852], ["Nb", 0.8412, 0.0397, 0.9371], ["O", 0.0598, 0.7315, 0.8786], ["O", 0.4457, 0.7471, 0.8981]]}, "definitions": "The barrier for holes is the channel's valence edge less the insulator's, and that for electrons is the insulator's conduction edge less the channel's. By our own rule, the glass's valence edge passes over one filled level for every 20 anions, which in oxides usually puts it 0.2 to 0.7 eV under the highest, and with nitrogen can put it further. Its conduction edge passes over up to as many empty levels that are spread over fewer than ten atoms.", "run_times": ["r²SCAN and HSE06 on the channel's crystal (4 atoms): 11 s on 16 vCPUs (Intel Xeon).", "melt, quench and vibrations of the glass with PET-MAD, 6 runs (102 atoms): 1,402 to 2,180 s each on 4 vCPUs (AMD EPYC).", "r²SCAN relaxation of the glass in the DFT code, 6 runs (102 atoms): 174 to 1,583 s each on 16 vCPUs (AMD EPYC, Intel Xeon).", "levels of the glass in the DFT code, once with HSE06 and twice with dielectric-dependent PBE0, 6 runs (102 atoms): 289 to 652 s each on 16 vCPUs (AMD EPYC, Intel Xeon).", "melt and quench of the insulator on the channel with PET-MAD, 10 runs (279 atoms): 1,308 to 8,307 s each on 16 vCPUs (AMD EPYC).", "r²SCAN relaxation of the stack in the DFT code, 10 runs (369 atoms): 418 to 796 s each on 16 vCPUs (AMD EPYC, Intel Xeon)."]}